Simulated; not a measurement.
{"formula": "ZnBeTe2", "space_group": "Pmn2_1", "property": "point defect", "of": {"defect": "F on Te's site", "site": ["Te", "2a", 0, 0.3887, 0.2672]}, "method": {"name": "r²SCAN+rVV10 supercell at one k-point, searched from several starting structures in PBEsol, corrected for its size, and set against HSE06's band edges", "program": "VASP 6.6.1, with our DFT code for the band edges and the permittivity, and pydefect 0.10.1 for the correction"}, "notes": ["Charges from +1 to −1 were calculated, in a supercell of 48 atoms whose images lie 10.2 Å apart. There, at one mean-value k-point, away from Γ, VASP relaxed 13 defect structures with PBEsol, and then, with r²SCAN+rVV10, the best at each charge that the defect held. A relaxation stops, often at its first step in the second functional, once it is predicted to gain under 4 meV more in the first or 8 meV in the second, and that gain is counted. One that runs out of steps may have up to 50 meV left. The size correction (after Kumagai and Oba) uses a static permittivity of 9.2 to 9.4 by axis. Of two sites it is on the one that is lowest at a charge of +1, by 0.02 eV in PBEsol. Its other charges were started only there, and on another site its levels may differ.", "F₂ is taken as no richer than at 1000 K and 1 bar, and all else is at 0 K.", "The remaining notes are on the crystal's structure and ground state.", "The gap in r²SCAN+rVV10 is typically 20 to 30% too narrow, by our tests.", "With spin–orbit coupling a gap in r²SCAN+rVV10 is usually too narrow, so it needn't be nearer the real one than the gap without."], "caution": "Some of these results are doubtful; see the notes after them.", "structure": {"cell": {"a": 4.134, "b": 8.298, "c": 5.859}, "sites": [["Zn", "2a", 0, 0.1342, 0], ["Be", "2a", 0, 0.6169, 0.0014], ["Te", "2a", 0, 0.3887, 0.2672], ["Te", "2a", 0, 0.8625, 0.229]], "relaxed_in": "r²SCAN+rVV10", "starting_structure": "a calculated one from the Alexandria database"}, "values": {"host_band_gap_eV": 2.63, "stable_charges": [1, -1], "transition_levels": [{"charges": "+1/-1", "above_valence_band_eV": 1.23, "below_conduction_band_eV": 1.39}], "formation_energy_with_fermi_level_at_valence_band_top_eV": {"+1": 1.67, "0": 3.27, "-1": 4.13}, "formation_energy_with_fermi_level_in_mid_gap_eV": 2.82, "growth_for_these_energies": {"favours_the_defect": "most", "chemical_potentials_from_elements_at_0_K_eV": {"F": -5.29, "Te": -0.92}, "in_equilibrium_with": ["the phases into which the crystal would decompose, in its place", "elemental Be", "solid BeTe from the Materials Project", "solid BeF₂ from the Materials Project"]}, "capture_of_a_carrier": {"charge_before": 0, "captures": "hole", "zero_phonon_line_eV": 1.61, "relaxation_energy_eV": 0.82, "mean_phonon_energy_meV": 18, "huang_rhys_factor": 45.7, "classical_barrier_to_nonradiative_capture_eV": 0.19, "emission_peak_if_radiative_eV": 0.79, "emission_width_at_300_K_eV": 0.49}}, "ground_state": {"method": "r²SCAN+rVV10", "program": "our DFT code", "energy_above_hull_meV_per_atom": 13, "magnetic_order": "none"}, "notes_on_the_results": {"notes": ["Aligned by the mean electrostatic potential, HSE06's valence-band top lies 0.27 eV below r²SCAN+rVV10's, and its conduction-band bottom 0.17 eV above r²SCAN+rVV10's, whose gap is 2.19 eV with the supercell's settings. These values leave out spin–orbit coupling, which narrows the ground state's gap by 0.25 eV. Unless it is said below, a deep level stays put while those edges move, so its depth changes by that edge's shift.", "The level (+1/−1) takes more than one electron at once (negative U), and there the charge 0 lies 0.37 eV higher.", "At a charge of +1, it has 2 Be at 1.61 Å, where Te had 3 Be at 2.45 to 2.48 Å and 1 Zn at 2.63 Å (of which 1 Zn is now 3.85 Å away and 1 Be is now 3.93 Å away), and lies 1.1 Å off the site. At a charge of −1, it has 2 Be at 1.60 Å, where Te had 3 Be at 2.45 to 2.48 Å and 1 Zn at 2.63 Å (of which 1 Zn is now 3.01 Å away and 1 Be is now 3.52 Å away), and lies 1.3 Å off the site, and one Zn atom has moved 1.6 Å off its site.", "These energies put the crystal 13 meV per atom above its competing phases of other formulas, which is within the functional's error, so it is taken as level with them, which narrows the chemical potentials' range or fixes them.", "At a charge of 0 the defect can capture a hole from the valence-band top, which frees 1.61 eV. The atoms then move, by 8.1 amu^½ Å in mass-weighted distance, and give 0.82 eV to phonons, so the emission peaks at 0.79 eV. Of that relaxation, 0.06 eV is the correction for the cell's size, mostly for the ions' polarisation beyond it. The motion and its forces are only those within the cell. By the forces that set off that motion, the phonons' mean energy is 18 meV, and so the Huang–Rhys factor is 46. That makes the band 0.28 eV wide at half its height in the cold, and 0.49 eV at 300 K. The two states' parabolas cross 0.19 eV up, which is the classical barrier to capture without light. Any error in HSE06's gap passes into these energies. This capture is at the level (+1/0), 1.61 eV above the valence-band top and 1.02 eV below the conduction-band bottom. That isn't among the levels above, since the state at a charge of 0 misses being stable by 0.37 eV where it comes nearest. In that state, with one unpaired electron and 47% of the atoms' spin on one Zn, it has 2 Be at 1.61 Å, where Te had 3 Be at 2.45 to 2.48 Å and 1 Zn at 2.63 Å (of which 1 Zn is now 3.17 Å away and 1 Be is now 3.84 Å away), and lies 1.2 Å off the site. Stiff modes rule the phonons' mean energy, so the Huang–Rhys factor is a lower bound. In our tests in GaN, this method's emission peaks were 0.15 to 0.9 eV too low.", "Only the nearest neighbours are listed, so longer bonds may be left out. HSE06 often makes so wide a gap too narrow, by a few tenths of an eV or, in the widest, by over 2 eV, so levels may lie further from one edge or both than is given, and one just inside the true gap may be missed. The edges' error also passes into the formation energies of charged states, and of those with a shallow or localised carrier."], "on_the_method": {"known_error": "Twenty donors' levels were 0.15 eV from measured ones on average, but the seven deeper than 0.1 eV were 0.4 off and the worst 1.4; formation energies were 0.5 eV off for Schottky and Frenkel pairs, nearly all in halides, and a like calculation of neutral oxygen vacancies was 0.8 eV off."}}, "run_times": {"this_property": ["Our DFT code, r²SCAN single point, 2 runs (8 atoms): 7 s (48 k-points) and 15 s (210 k-points) on 4 vCPUs (AMD EPYC).", "Our DFT code, r²SCAN single point with band energies, 2 runs (8 atoms, 48 k-points): 13 s (bands at 18 k-points) and 26 s (bands at 87 k-points) on 4 vCPUs (AMD EPYC).", "Our DFT code, HSE06 single point with band energies (8 atoms, 64 k-points, bands at 1 k-point): 46 s on 16 vCPUs (Intel Xeon).", "Our DFT code, r²SCAN single point with band energies (8 atoms, 108 k-points, bands at 4 k-points): 11 s on 4 vCPUs (Intel Xeon).", "Our DFT code, r²SCAN DFPT Γ-point phonons, permittivity and Born charges with their ground state (8 atoms, 80 k-points, 350-point k-mesh for the density and further k-points of its own for the field's response): 74 s on 16 vCPUs (Intel Xeon).", "pydefect, finite-size charge corrections, 18 runs: 2 to 4 s each on 4 vCPUs (AMD EPYC), summing to 47 s.", "Its runs, timed or not, include those on the perfect crystal, and any on an element, but not those behind its hull of competing phases."]}}